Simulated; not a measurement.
{"formula": "Zn3WN4", "space_group": "I-42m", "property": "Raman spectrum", "method": {"name": "harmonic modes at Γ, from force constants, Born charges and Raman tensors by perturbation theory in r²SCAN, with Placzek's formula for a powder's areas at 532 nm and 300 K, off resonance", "program": "The DFT code, with our own scripts for the modes, their symmetries and their areas", "known_error": "In our tests on 40 insulators, half of 110 measured Raman lines were met within 1.4%, and nine in ten within 7%; the line of largest area was the one that is measured strongest in 8 of 10 crystals (whose spectra we took from memory), and no efficiency was set against a measured one."}, "notes": ["Strongest means of largest area. Widths aren't calculated, and a narrow line may stand taller.", "Only a few kinds of bond are examined in naming a mode's motion, so it may also stretch others.", "Polar modes are given at their transverse frequencies, with only the Raman area that is scattered within about 15 cm⁻¹ of those. Their longitudinal and oblique waves scatter at other frequencies, and are left out of the lines, the total and the shares.", "The values leave out spin–orbit coupling.", "The remaining notes are on the crystal's structure and ground state.", "The gap in r²SCAN is typically 20 to 30% too narrow, by our tests."], "caution": "Some of these results are doubtful; see the notes after them.", "structure": {"cell": {"a": 4.615, "c": 9.114}, "sites": [["Zn", "2a", 0, 0, 0], ["Zn", "4d", 0, 0.5, 0.25], ["W", "2b", 0, 0, 0.5], ["N", "8i", 0.2341, 0.2341, 0.3813]], "relaxed_in": "r²SCAN", "starting_structure": "a calculated one from the Alexandria database"}, "values": {"lines_allowed_by_symmetry": 14, "strongest_line_cm-1": 888, "strongest_line_percent_of_area": 79, "strongest_line_efficiency_1e-9_per_cm_per_sr": 1600, "total_efficiency_1e-9_per_cm_per_sr": 2000, "lines": [{"frequency_cm-1": 146, "symmetry": "E", "area_percent_of_strongest": "<1", "kinetic_energy_and_motion": "Zn 86%"}, {"frequency_cm-1": 153, "symmetry": "B2", "area_percent_of_strongest": "<1", "kinetic_energy_and_motion": "Zn 74%, W 25%"}, {"frequency_cm-1": 158, "symmetry": "B1", "area_percent_of_strongest": "<1", "kinetic_energy_and_motion": "Zn 96%"}, {"frequency_cm-1": 173, "symmetry": "E", "area_percent_of_strongest": 2, "kinetic_energy_and_motion": "Zn 74%, W 22%"}, {"frequency_cm-1": 212, "symmetry": "E", "area_percent_of_strongest": 3, "kinetic_energy_and_motion": "Zn 81%, W 16%"}, {"frequency_cm-1": 230, "symmetry": "B2", "area_percent_of_strongest": 1, "kinetic_energy_and_motion": "Zn 76%, W 21%"}, {"frequency_cm-1": 431, "symmetry": "B2", "area_percent_of_strongest": "<1", "kinetic_energy_and_motion": "N 91%"}, {"frequency_cm-1": 435, "symmetry": "E", "area_percent_of_strongest": "<1", "kinetic_energy_and_motion": "N 91%"}, {"frequency_cm-1": 456, "symmetry": "E", "area_percent_of_strongest": "<1", "kinetic_energy_and_motion": "N 93%"}, {"frequency_cm-1": 550, "symmetry": "A1", "area_percent_of_strongest": 7, "kinetic_energy_and_motion": "N 100%"}, {"frequency_cm-1": 562, "symmetry": "B1", "area_percent_of_strongest": 12, "kinetic_energy_and_motion": "N 96%"}, {"frequency_cm-1": 702, "symmetry": "E", "area_percent_of_strongest": 1, "kinetic_energy_and_motion": "N 91%; stretches W–N"}, {"frequency_cm-1": 720, "symmetry": "B2", "area_percent_of_strongest": "<1", "kinetic_energy_and_motion": "N 91%; stretches W–N"}, {"frequency_cm-1": 888, "symmetry": "A1", "area_percent_of_strongest": 100, "kinetic_energy_and_motion": "N 100%; stretches W–N"}], "optical_modes_by_where_symmetry_allows_them": {"Raman": "2A1 + 2B1", "Raman and infrared": "4B2 + 6E", "neither Raman nor infrared": "A2"}, "mean_electronic_permittivity": 6.46}, "ground_state": {"method": "r²SCAN", "program": "dft", "energy_above_hull_meV_per_atom": 11, "magnetic_order": "none"}, "notes_on_the_results": {"notes": ["In the vibration at 888 cm⁻¹, with the largest move of an atom taken as 0.1 Å, the first-order changes of length include +0.10 Å for W–N (1.87 Å long) and −0.04 Å for Zn–N (2.03 to 2.04 Å long).", "With a least direct gap of only 2.63 eV in r²SCAN, the Raman strengths are rough, and in our test a gap of 1.2 eV gave ZnO the wrong strongest line. They grow fast as a gap narrows, so any error in the gap shows in them, and a laser of 2.33 eV that is near the real gap, or above it, gives other strengths, by resonance.", "A separate calculation of its harmonic spectrum, by frozen waves, found no imaginary mode at its own wavevectors.", "The remaining notes are on the crystal's structure and ground state.", "The crystal lies 11 meV per atom above another structure of this formula, one from the Materials Project in space group Pmn2_1."]}, "run_times": {"this_property": ["r²SCAN DFPT Γ-point phonons, permittivity and Born charges with their ground state (8 atoms, 147 k-points, further k-points of its own for the field's response): 14 s on 16 vCPUs (AMD EPYC).", "r²SCAN DFPT Raman tensors and χ⁽²⁾ with their ground state (8 atoms, 5×5×5 k-mesh, further k-points of its own for the field's response): 30 s on 16 vCPUs (AMD EPYC).", "Together these used 12 vCPU-minutes."]}}